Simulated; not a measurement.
{"formula": "MgF2", "space_group": "P4_2/mnm", "property": "quasiparticle band gap", "method": {"name": "G₀W₀ from r²SCAN, without phonons or spin–orbit coupling", "program": "dft", "known_error": "In our tests on 11 crystals to which it gave over 7 eV, G₀W₀ from r²SCAN missed the measured band gap by 0.45 eV on average and by up to 0.9, and was too wide in all five oxides and too narrow in three of four fluorides."}, "notes": ["Excitons absorb light below this gap: in our calculations on halides by 0.1 eV in a network with a narrow gap, as in PbI₂, and by 0.5 to 2.3 eV where the gap is wide or the complexes are separate, as in NaCl, LiF and Cs₂TiBr₆.", "The DFT code gives the quasiparticle levels, and our own scripts extrapolate them in plane waves and k-points and interpolate them onto a denser mesh of k-points."], "values": {"band_gap_eV": 12.57, "gap_type": "direct", "valence_top_at": "Γ", "conduction_bottom_at": "Γ", "least_direct_gap_eV": 12.57, "numerical_error_eV": 0.11, "quasiparticle_weight_at_valence_top": 0.83, "quasiparticle_weight_at_conduction_bottom": 0.9, "gap_between_the_same_states_in_r²SCAN_eV": 8.07, "gap_between_the_same_states_with_bare_exchange_eV": 19.8}, "measured": ["The measured band gap is 12.4 eV, at an unstated temperature, by reflectance, taken here to be of the form with space group P4_2/mnm (quoted by Isidorsson et al., arXiv:cond-mat/0305418, 2003).", "A measured gap includes the effects of vibrations and of spin–orbit coupling, which usually narrow it, and an optical one is lower again by the exciton's binding. Where the gap is indirect, a value that isn't said to be direct or indirect may be the lowest direct gap.", "Measured: band gap 12.4 eV (reflectance).", "Measured: band gap 12.2 eV.", "Measured: band gap 12.0 eV.", "Measured: optical gap 11.8 eV (single crystal)."], "structure": {"cell": {"a": 4.622, "c": 3.047}, "sites": [["Mg", "2a", 0, 0, 0], ["F", "4f", 0.3029, 0.3029, 0]], "relaxed_in": "r²SCAN", "starting_structure": "a measured one from the Crystallography Open Database"}, "ground_state": {"method": "r²SCAN", "program": "dft", "energy_above_hull_meV_per_atom": 0, "band_gap_eV": 8.07, "magnetic_order": "none"}, "notes_on_the_results": {"notes": ["On 128 k-points, with the screening and the empty bands cut off at 100 eV, G₀W₀'s gap is an unconverged 11.74 eV. Extrapolating the mesh, from 64 and 128 points, changes that by −0.01 eV. Extrapolating the basis, by runs with harder PAW files and cutoffs of up to 400 eV on a coarser mesh, and by a remainder that is fitted to higher cutoffs in small cells, changes it by +0.84 eV. The numerical error is about ±0.11 eV, mostly from the basis."]}, "run_times": {"this_property": ["G₀W₀@r²SCAN quasiparticle energies with their ground state, 6 runs (6 atoms): from 5 s (12 k-points, 172 bands, 100 eV screening cutoff) to 7.4 min (12 k-points, 1,206 bands, 400 eV screening cutoff) on 4 vCPUs (Intel Xeon), summing to 13 min.", "r²SCAN single point with band energies (6 atoms, 128 k-points, bands at 24 k-points): 2 s on 4 vCPUs (Intel Xeon).", "Together these used 51 vCPU-minutes."]}}